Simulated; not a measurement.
{"formula": "FeAsO", "space_group": "P2_1/c", "property": "magnetic moments under pressure", "method": {"name": "r²SCAN, from cells of slightly less and more volume with the shape and atoms relaxed, at 0 K", "program": "dft", "known_error": "In our tests of r²SCAN on three strongly magnetic metals, the net moment's fall with pressure was within 12% of the measured one in two of them, but three times too small in YFe₂, and in 29 crystals whose d ln m/d ln V was 1 or more, another meta-GGA found no magnetic order in half, and typically differed by a factor of two in the rest."}, "notes": ["The remaining notes are on the crystal's structure and ground state.", "Without a U, r²SCAN can turn an insulating oxide or halide with moments into a metal.", "r²SCAN can give a metal moments that are too large, or that the real one lacks, and can choose the wrong order."], "values": {"log_moment_slope_with_log_volume": 1.07, "hydrostatic_bulk_modulus_GPa": 97.3}, "structure": {"cell": {"a": 5.509, "b": 5.331, "c": 5.503, "beta": 101.26}, "sites": [["Fe", "4e", 0.2069, 0.018, 0.2244], ["As", "4e", 0.342, 0.596, 0.1701], ["O", "4e", 0.1464, 0.1106, 0.8376]], "relaxed_in": "r²SCAN", "starting_structure": "a calculated one from the Alexandria database"}, "ground_state": {"method": "r²SCAN", "program": "dft", "energy_above_hull_meV_per_atom": 405, "magnetic_order": "antiferromagnetic"}, "notes_on_the_results": {"notes": ["With 2% less and more volume (steps of 0.02 in ln V), and the shape and atoms relaxed, in the same magnetic order, the pressure changes by +1.99 and −1.91 GPa, which is a bulk modulus of 97.3 GPa. Each 1% of volume changes a by 0.24%, b by 0.40% and c by 0.28%, and the angles too.", "The integral of the spin density's size, which is 1.10 μB per atom, changes by −2.28% when squeezed and by +1.98% when stretched, so d ln m/d ln V is 1.07."]}, "run_times": {"this_property": ["r²SCAN relaxation in a fixed cell, 7 runs (24 atoms, 320 k-points, spin-polarised): from 61 s (2 steps) to 1.8 min (5 steps) on 16 vCPUs (AMD EPYC), summing to 9.7 min."]}}